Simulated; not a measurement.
{"formula": "Ni3GaSn5", "space_group": "C2/m", "property": "relaxed structure and formation energy", "method": {"name": "r²SCAN", "program": "dft", "known_error": "On alloys and other crystals with few anions or none in our tests, it missed measured formation enthalpies by 0.05 eV per atom and volumes by 1.5% on average. Its competing phases and elements may have used any of our builds. Put on one zero, their energies agreed within 0.13 meV per atom in nine of ten, but about one magnetic run in fifty ended in another state."}, "notes": ["A learned potential took the relaxation's first steps, and DFT finished it. No distortion of lower symmetry was looked for, except any that an order of spins or orbitals brings, so the crystal may be unstable against one.", "The values with spin–orbit coupling rest on a further run, with no atom moved. All the others leave it out.", "The hull is built from a list of measured and predicted phases of these elements, in the same method. Most of those were relaxed by a learned potential and then loosely by DFT, which in a few left the potential's cell as it was.", "In our tests the cohesive energies of 22 transition metals missed by 0.4 eV per atom on average, and a compound carries its elements' errors in proportion.", "The states at the Fermi level are averaged over about 0.1 eV.", "A label such as Ni1 counts that element's sites, in the structure's order.", "The formation energy is relative to ferromagnetic fcc Ni, α-Ga and grey Sn.", "Our list of phases has no other structure of this formula, so none was compared.", "r²SCAN puts grey tin, the reference for Sn, about 0.1 eV per atom too far below white tin, the metal (against the real difference in Mehl et al., arXiv:2010.07168). So a metal's formation energy can be about 0.1 eV too high for each Sn atom, as our fit to measured intermetallics also finds, with a wide scatter. That changes its energy above the hull only where elemental Sn is a competing phase."], "structure": {"cell": {"a": 10.962, "b": 8.559, "c": 9.129, "beta": 118.07}, "sites": [["Ni", "2a", 0, 0, 0], ["Ni", "2c", 0, 0, 0.5], ["Ni", "4i", 0.3163, 0, 0.3232], ["Ni", "4i", 0.3326, 0, 0.8268], ["Ga", "4i", 0.0882, 0, 0.3035], ["Sn", "4g", 0, 0.2892, 0], ["Sn", "4i", 0.2318, 0, 0.0167], ["Sn", "4i", 0.4359, 0, 0.6374], ["Sn", "8j", 0.1671, 0.2126, 0.6566]], "relaxed_in": "r²SCAN", "before_relaxation": {"source": "a calculated one from the Alexandria database", "space_group": "C2/m", "cell": {"a": 11.034, "b": 8.697, "c": 9.26, "beta": 118.89}, "sites": [["Ni", "2a", 0, 0, 0], ["Ni", "2c", 0, 0, 0.5], ["Ni", "4i", 0.3137, 0, 0.321], ["Ni", "4i", 0.3332, 0, 0.8259], ["Ga", "4i", 0.0856, 0, 0.303], ["Sn", "4g", 0, 0.2876, 0], ["Sn", "4i", 0.2333, 0, 0.0154], ["Sn", "4i", 0.4359, 0, 0.6368], ["Sn", "8j", 0.1679, 0.2142, 0.6561]]}}, "values": {"formation_energy_eV_per_atom": -0.072, "energy_above_hull_meV_per_atom": 116, "cohesive_energy_eV_per_atom": 3.75, "band_gap_eV": 0.0, "states_at_fermi_level_per_eV_per_atom": 0.28, "unenhanced_sommerfeld_coefficient_mJ_per_K2_per_mol_of_atoms": 0.67, "density_g_per_cm3": 7.38, "volume_Å3_per_atom": 20.99, "magnetic_order": "none", "formation_energy_with_spin_orbit_eV_per_atom": -0.07, "band_gap_with_spin_orbit_eV": 0.0, "states_at_fermi_level_with_spin_orbit_per_eV_per_atom": 0.28, "dimensions_of_bonding": 3, "is_polar": false, "nearest_neighbours_Å": {"Ni–Ga": 2.41, "Ni–Sn": 2.46}, "neighbours": {"Ni1 and Ni2": "2 Ga at 2.41 to 2.47 Å and 4 Sn at 2.47 to 2.50 Å", "Ni3": "1 Ga at 2.42 Å and 5 Sn at 2.47 to 2.57 Å", "Ni4": "6 Sn at 2.46 to 2.53 Å [octahedron]", "Ga": "3 Ni (1 at 2.41, 1 at 2.42 and 1 at 2.47 Å)", "Sn1 and Sn3": "3 Ni at 2.47 to 2.57 Å", "Sn2 and Sn4": "3 Ni at 2.46 to 2.52 Å"}, "shortest_distances_of_other_pairs_Å": {"Ni–Ni": 3.33, "Ga–Sn": 3.35, "Sn–Sn": 3.4}, "lowest_mixture_of_other_formulas": [{"formula": "NiSn", "space_group": "P6_3/mmc", "share_of_atoms": 0.518, "formation_energy_eV_per_atom": -0.21}, {"formula": "Sn", "share_of_atoms": 0.296}, {"formula": "Ni2Ga3", "space_group": "P-3m1", "share_of_atoms": 0.185, "formation_energy_eV_per_atom": -0.426, "structure_is_from": "the Materials Project"}], "energy_above_that_mixture_meV_per_atom": 116}, "notes_on_the_results": {"notes": ["No lower state came from starting with parallel spins.", "Its electrons could fill whole bands, but these overlap the next by at least 1.05 eV."]}, "run_times": {"relaxation_and_ground_state": ["The learned potential PET-OMat, first guess at the structure, which DFT may not use (18 atoms): 9 s on 4 vCPUs (AMD EPYC).", "r²SCAN single point, 2 runs (18 atoms): 43 s (80 k-points, light settings) and 72 s (32 k-points, spin-polarised) on 4 vCPUs (Intel Xeon).", "r²SCAN single point, 3 runs (18 atoms): from 21 s (80 k-points, spin-polarised, light settings) to 30 s (245 k-points) on 16 vCPUs (Intel Xeon), summing to 72 s.", "r²SCAN relaxation, 2 runs (18 atoms): 25 s (245 k-points, 4 steps) and 29 s (120 k-points, 5 steps) on 16 vCPUs.", "r²SCAN single point with band energies (18 atoms, 147 k-points, bands at 179 k-points): 48 s on 16 vCPUs (Intel Xeon).", "r²SCAN single point with density of states (18 atoms, 60 k-points, 480-point k-mesh for the density of states): 52 s on 16 vCPUs (Intel Xeon).", "r²SCAN+SOC single point with density of states (18 atoms, 60 k-points, 480-point k-mesh for the density of states): 2.5 min on 16 vCPUs (Intel Xeon).", "Together these used 1.8 vCPU-hours."]}}